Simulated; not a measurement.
{"formula": "Cu2P2O7", "space_group": "C2/m", "property": "surface energy and band edges", "of": {"face": "(1 1 -1)", "termination": "O, with O at 1.19 Å beneath it as cut"}, "method": {"name": "r²SCAN on a slab, with HSE06 for the band edges that are marked so", "program": "dft", "known_error": "Magnets with a gap are untested, and on ten faces of other crystals ionisation energies were on average 0.8 eV too low in r²SCAN and 0.4 eV off in HSE06, and up to 1.7 and 1.1 too low."}, "notes": ["The slab was started in the crystal's magnetic order, and no other was tried at the face.", "The band edges are the crystal's own, and leave out the face's states in the gap.", "The moments are sizes, for each element's outermost atoms, however deep those lie. Each is within a sphere whose radius is about 0.4 of its atom's shortest bond, so a change in that bond at the face changes the value by that alone.", "The cut isn't flat, but goes round some atoms.", "The cut breaks 6.3 Cu–O (1.92 Å) bonds per nm², besides 12.6 Cu–O (2.63 Å) contacts, for the two new faces together.", "The slab's atoms weren't shaken in DFT, so any distortion that orders the orbitals at the face may have been missed. In our tests with a U on six faces whose ions have a choice of orbitals, shaking lowered two surface energies, by 12 and 23%.", "The slab is bare and stoichiometric. A learned potential (PET-OMat) chose its cut and starting positions, from which r²SCAN relaxed it, with its middle held. A reconstruction may have been missed.", "The remaining notes are on the crystal's structure and ground state.", "r²SCAN can choose the wrong magnetic order, or give one to a crystal that really has none."], "caution": "The crystal's structure or ground state is in some doubt; see the notes after the results.", "structure": {"cell": {"a": 6.947, "b": 8.122, "c": 4.576, "beta": 110.08}, "sites": [["Cu", "4g", 0, 0.3118, 0], ["P", "4i", 0.199, 0, 0.4085], ["O", "2c", 0, 0, 0.5], ["O", "4i", 0.3786, 0, 0.7223], ["O", "8j", 0.2018, 0.1551, 0.2275]], "relaxed_in": "r²SCAN", "starting_structure": "a calculated one from the Materials Project", "slab": {"atoms": 110, "thickness_A": 19.1, "surface_cell": {"a": 6.88, "b": 9.32, "gamma": 99.0}}}, "values": {"surface_energy_J_per_m2": 0.84, "ionisation_energy_eV": 8.15, "electron_affinity_eV": 6.56, "ionisation_energy_hse06_eV": 9.59, "electron_affinity_hse06_eV": 5.35, "gap_at_face_eV": 0.89, "empty_surface_states_below_conduction_bottom_eV": 0.7, "tensile_surface_stress_averaged_over_directions_N_per_m": 1.9, "outer_atoms_move_out_from_slab_middle_A": {"O": -0.48}, "moment_within_spheres_of_topmost_atoms_μB": {"Cu": 0.61}, "their_moment_within_spheres_in_the_crystal_μB": {"Cu": 0.71}}, "ground_state": {"method": "r²SCAN", "program": "dft", "energy_above_hull_meV_per_atom": 0, "magnetic_order": "antiferromagnetic"}, "notes_on_the_results": {"notes": ["The remaining notes are on the crystal's structure and ground state.", "Without a U, the gap in r²SCAN of a compound with moments on an open d shell can be several times too narrow."]}, "run_times": {"this_property": ["The learned potential PET-OMat, first guess at the structure, which DFT may not use (22 atoms): 9 s on 4 vCPUs (AMD EPYC).", "The learned potential PET-OMat, screening and relaxations of candidate slabs, 4 runs: from 3.3 min (at most 96 atoms, 1 face) to 13 min (at most 200 atoms, 5 faces) on 16 vCPUs (AMD EPYC), summing to 29 min.", "r²SCAN relaxation in a fixed cell, 6 runs (spin-polarised, cell with vacuum): from 38 s (66 atoms, 6 k-points, 8 steps) to 5.9 min (110 atoms, 12 k-points, 7 steps) on 16 vCPUs, summing to 13 min.", "r²SCAN single point, 12 runs (spin-polarised): from 5 s (22 atoms, 54 k-points) to 3.0 min (88 atoms, 21 k-points, cell with vacuum) on 16 vCPUs, summing to 11 min.", "r²SCAN single point with band energies, 3 runs (spin-polarised, cell with vacuum): from 97 s (88 atoms, 21 k-points, bands at 22 k-points) to 6.2 min (110 atoms, 20 k-points, bands at 17 k-points) on 16 vCPUs, summing to 9.4 min.", "r²SCAN single point with band energies (22 atoms, 45 k-points, bands at 1 k-point, spin-polarised): 18 s on 4 vCPUs (Intel Xeon).", "HSE06 single point with band energies (22 atoms, 45 k-points, bands at 4 k-points, spin-polarised): 26 s on 16 vCPUs (AMD EPYC).", "HSE06 single point, 3 runs (66 atoms, spin-polarised, cell with vacuum): from 3.1 min (6 k-points) to 9.3 min (8 k-points) on 16 vCPUs, summing to 16 min.", "Together these used 21 vCPU-hours.", "These runs were for 3 cuts of its faces together."]}}